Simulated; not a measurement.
{"formula": "CuAl2", "space_group": "I4/mcm", "property": "relaxed structure and ground state", "method": {"name": "r²SCAN", "program": "VASP 6.6.1", "in_general": "The crystal is relaxed with density functional theory in VASP, a plane-wave PAW code, using r²SCAN, a meta-GGA functional, with spin. DFT starts from a learned potential's guess (PET-MAD or PET-OMat) where that lies near the starting structure, and from the starting structure too where the guess goes far. A few collinear magnetic orders are tried wherever a moment survives, and the relaxation keeps the starting symmetry unless such an order lowers it. All this is at 0 K, for perfectly ordered crystals, without zero-point energy, spin–orbit coupling, a Hubbard U or long-range dispersion forces. VASP gives the energies, forces and stresses, and our own optimiser moves the atoms and the cell, with the stress corrected for the finite cutoff."}, "values": {"volume_Å3_per_atom": 14.36, "density_g_per_cm3": 4.53, "formation_energy_eV_per_atom": -0.159, "cohesive_energy_eV_per_atom": 3.86, "band_gap_eV": 0.0, "magnetic_order": "none"}, "structure": {"cell": {"a": 6.013, "c": 4.765}, "sites": [["Cu", "4a", 0, 0, 0.25], ["Al", "8h", 0.1586, 0.6586, 0]], "relaxed_in": "r²SCAN", "starting_structure": "a measured one from the Crystallography Open Database", "before_relaxation": {"space_group": "I4/mcm", "cell": {"a": 6.067, "c": 4.877}, "sites": [["Cu", "4a", 0, 0, 0.25], ["Al", "8h", 0.1581, 0.6581, 0]]}}, "measured": ["Measured at an unlisted temperature: a = 6.067 Å and c = 4.877 Å (Meetsma et al., Journal of Solid State Chemistry, 1989; COD 9012196). The relaxed volume is 4.0% smaller. In the measured cell, the relaxed fractional coordinates put every atom within 0.01 Å of its measured place."], "notes_on_the_results": {"notes": ["Relaxed CuAl₂: space group I4/mcm, 6 atoms in the primitive cell, 14.36 Å³ per atom, 4.53 g/cm³", "Neighbours: Cu has 2 Cu at 2.38 Å and 8 Al at 2.56 Å. Al has 4 Cu at 2.56 Å and 7 Al (1 at 2.70, 2 at 2.84 and 4 at 3.05 Å).", "Formation energy: −0.159 eV per atom, from fcc Cu (space group Fm-3m) and fcc Al (space group Fm-3m).", "Magnetism: no moments. No lower state came from starting with parallel spins.", "Band gap (r²SCAN): none, so it is a metal. The density of states at the Fermi level, averaged over about 0.1 eV, is 0.30 per eV per atom."]}, "run_times": {"this_calculation": ["VASP, r²SCAN single point, 4 runs (6 atoms): from 32 s (4×4×4 k-mesh, spin-polarised, light settings) to 74 s (8×8×8 k-mesh) on 4 vCPUs (AMD EPYC), summing to 3.4 min.", "The learned potential PET-OMat, finite-difference Hessian to precondition DFT's relaxation, 2 runs (6 atoms): 8 to 15 s each on 4 vCPUs (AMD EPYC).", "VASP, r²SCAN relaxation (6 atoms, 6×6×6 k-mesh, 3 steps): 91 s on 4 vCPUs (AMD EPYC).", "VASP, r²SCAN relaxation (6 atoms, 8×8×8 k-mesh, 4 steps): 2.2 min on 16 vCPUs (AMD EPYC).", "VASP, r²SCAN single point with band energies (6 atoms, 8×8×8 k-mesh, bands at 146 k-points): 1.9 min on 4 vCPUs (AMD EPYC).", "Together these used 65 vCPU-minutes."]}}